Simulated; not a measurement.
{"formula": "YCuGa2", "space_group": "Cmcm", "property": "optical response and colour of a metal", "method": {"name": "r²SCAN", "program": "dft", "known_error": "In our tests on 21 metals, its reflectance near 633 nm missed the measured one by 4 percentage points in the median, but by 19 to 28 in copper, TiN and AuAl₂, and in an earlier test by 38 in VN."}, "notes": ["The spectrum is that of independent particles, without local fields or spin–orbit coupling. The free electrons' damping isn't calculated, but taken as 0.1 eV. The transitions between bands are smeared by 0.1 eV, and their lifetimes, which would smooth peaks and dips, are left out.", "A reflectance is a flat surface's at normal incidence, and the colour is that of its mirror reflection in daylight. They and ε are means over polarisations. The film is free-standing and has that mean ε, and the sunlight is AM1.5G. The sphere is far smaller than the wavelength, and a value for a range is a mean over photon energy. The dip is the lowest clear local minimum from 390 to 750 nm, and its place is only rough.", "r²SCAN puts the filled d bands of Cu too high, so any transitions from them begin too low, in a true metal by some tenths of an eV.", "The lowest plasmon is taken as the first energy at which ε₁ rises through zero with an ε₂ under 2, or under 5 if that zero is sharp. The strongest peak of energy loss can lie far higher. Over 8 eV ε₁ often grazes zero, so the plasmon can be many eV wide, and another zero could have counted. Its energy hasn't been tested against measurement."], "values": {"unscreened_plasma_energy_of_free_electrons_eV": 4.13, "least_unscreened_plasma_energy_over_polarisations_eV": 3.83, "polarisation_of_plasmon_and_onset": "along b", "lowest_plasmon_eV": 14.14, "interband_onset_eV": null, "reflectance_percent": {"450 nm": 51, "550 nm": 59, "633 nm": 56, "650 nm": 56}, "permittivity_at_633_nm": {"ε1": 3.7, "ε2": 25}, "dip_in_reflectance": {"wavelength_nm": 420, "reflectance_percent": 49}, "interband_ε2": {"0.5 eV": 19, "0.75 eV": 20, "1 eV": 36, "1.25 eV": 28, "1.5 eV": 24, "2 eV": 25, "3 eV": 15, "5 eV": 8.5}, "colour_CIELAB": {"L*": 80, "a*": -3, "b*": 6, "C*": 6}, "sunlight_absorbed_by_an_opaque_piece_percent": 44, "daylight_through_a_10_nm_film_percent": 19, "width_of_hyperbolic_range_eV": 0.0, "absorption_of_a_small_sphere_in_water_um2_per_um3": {"400 to 700 nm": 13, "700 to 1350 nm": 4.4}, "mean_interband_ε2_from_800_to_2500_nm": 27}, "structure": {"cell": {"a": 4.29, "b": 10.048, "c": 6.525}, "sites": [["Y", "4c", 0, 0.088, 0.25], ["Cu", "4c", 0, 0.7963, 0.25], ["Ga", "8f", 0, 0.3731, 0.0538]], "relaxed_in": "r²SCAN", "starting_structure": "a calculated one from the Alexandria database"}, "ground_state": {"method": "r²SCAN", "program": "dft", "energy_above_hull_meV_per_atom": 40, "magnetic_order": "none"}, "notes_on_the_results": {"notes": ["The free electrons' plasma energy is 4.13 eV (3.8 along a, 4.6 along b and 3.9 along c). The plasmon is given for light polarised along b, where the crystal conducts best. That polarisation's ε₁ first rises through zero at 0.72 eV, but with an ε₂ of 19 that is too damped to count as a plasmon. The lowest zero that is sharp, or has little loss, is the plasmon at 14.14 eV.", "Up to 8 eV, the mean ε₂ of the transitions between bands has a local peak of 36 at 1.0 eV. For light polarised along b, the ε₂ of the transitions between bands is already over 1 at 0.3 eV, the lowest energy that is looked at, so no onset is given. A clear window, in which it stays under 1 just above the plasmon, is looked for only where the plasmon lies under 5 eV.", "At 633 nm, by axis, ε is 12 + 22i along a, 1.2 + 28i along b and −1.6 + 26i along c. Depending on the polarisation, it reflects 50% along a, 58% along b and 59% along c, a contrast of 9 points.", "The absorption of a small sphere of it in water has no strong, clear peak between 0.5 and 5 eV, but rises to 62 μm² per μm³ by 5 eV. The sphere's plasmon needs ε₁ near −3.5 and a small ε₂.", "From 1.79 eV to 4.07 eV, ε₁ is negative for one polarisation and positive for another, and that is the widest of several such stretches. But to count as hyperbolic it has to be larger in size than ε₂ in both, and no such range is 0.05 eV wide. Within that stretch it comes nearest at 3.04 eV, where ε is 4.3 + 15i along a, −4.8 + 14i along b and 2.8 + 16i along c.", "The remaining notes are on the crystal's structure and ground state.", "The crystal lies 40 meV per atom above another structure of this formula, one built by analogy with a form of CeCuGa₂, in space group Cmcm too but with its atoms arranged differently."]}, "run_times": {"this_property": ["r²SCAN single point with independent-particle optics (8 atoms, 480 k-points, 240-point k-mesh for the optics, 110 bands, k·p interpolation between the k-points): 2.2 min on 4 vCPUs (Intel Xeon)."]}}